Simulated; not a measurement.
{"formula": "Sr3RhTi2O9", "space_group": "P-3m1", "property": "lattice thermal conductivity", "of": {"temperature_K": 300}, "method": {"name": "harmonic phonons by finite displacements in r²SCAN", "program": "Our DFT code for the forces and phonopy 4.13 for the interpolation, with our own scripts for the force constants and sums", "known_error": "In our tests of r²SCAN, 11 of 136 crystals with a measured structure had an imaginary mode, and in 7 crystals whose lowest mode was at 20i to 73i cm⁻¹, VASP's lay within 9 cm⁻¹ of it."}, "notes": ["The electrons are smeared by 0.15 eV, which weakens any anomaly that comes from the Fermi surface.", "The k-points can move a metal's low modes far: in our tests a denser mesh raised one by half in one metal, and made a large imaginary one real in another.", "The spectrum is that of this magnetic state, and weak moments that the real metal lacks could hide an instability.", "The remaining notes are on the crystal's structure and ground state.", "Without a U, r²SCAN can turn an insulating oxide or halide with moments into a metal.", "r²SCAN can give a metal moments that are too large, or that the real one lacks, and can choose the wrong order."], "caution": "Some of these results are doubtful; see the notes after them.", "structure": {"cell": {"a": 5.525, "c": 6.774}, "sites": [["Sr", "1a", 0, 0, 0], ["Sr", "2d", "1/3", "2/3", 0.3341], ["Rh", "1b", 0, 0, 0.5], ["Ti", "2d", "1/3", "2/3", 0.8336], ["O", "3e", 0.5, 0, 0], ["O", "6i", 0.1678, 0.8322, 0.6684]], "relaxed_in": "r²SCAN", "starting_structure": "a calculated one from the Alexandria database"}, "values": {"conductivity_W_per_m_K": null}, "ground_state": {"method": "r²SCAN", "program": "our DFT code", "energy_above_hull_meV_per_atom": 0, "magnetic_order": "ferromagnetic"}, "notes_on_the_results": {"notes": ["No conductivity was calculated, since the Boltzmann equation needs every phonon to be real.", "There are imaginary modes at 1 of the 4 wavevectors that were calculated. The lowest calculated mode is 67i cm⁻¹ at A. It has 100% of its kinetic energy on O. O moves furthest. So in r²SCAN the crystal would distort at 0 K, but that functional can invent such a mode in a magnetic metal. In our test it gave a stable ferromagnet (hcp Co) a mode of about 250i cm⁻¹ in two codes, where PBEsol has a real one at 266 cm⁻¹.", "The remaining notes are on the crystal's structure and ground state.", "The Rh ions lie on a symmetry axis and, by a rough count from the net moment, may have their d level partly filled. Uniform strains that split it led to no clearly lower state, but no run started from a Jahn–Teller distortion that alternates from ion to ion. So r²SCAN could have missed a gap that needs such a distortion, or an order of the orbitals or charges.", "The ground state's Fermi level lies about 0.2 eV below a gap of about 1.8 eV, with 1 hole between them for every 15 atoms.", "The ground state leaves out spin–orbit coupling, which is strong on Rh, and can change or remove the moments, and with them the order and any gap."]}, "run_times": {"this_property": ["Our DFT code, r²SCAN single point, 76 runs (spin-polarised): from 11 s (15 atoms, 288 k-points) to 4.3 min (30 atoms, 400 k-points) on 16 vCPUs (AMD EPYC), summing to 2.3 h.", "phonopy, phonon spectrum and thermal properties from given force constants (15 atoms): 2 s on 4 vCPUs (Intel Xeon).", "phonopy, phonon density of states from given force constants (15 atoms): 1 s on 4 vCPUs (Intel Xeon).", "Together these used 37 vCPU-hours."]}}